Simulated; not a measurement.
{"formula": "Pd2In", "space_group": "Pnma", "property": "lattice thermal conductivity", "of": {"temperature_K": 600}, "method": {"name": "the phonons' Boltzmann equation with three-phonon, four-phonon and isotope scattering but none by electrons, and wave-like tunnelling between branches, on forces from r²SCAN", "program": "The DFT code, phono3py 4.13 and FourPhonon 1.3, with our own scripts for the force constants", "known_error": "In our tests near 300 K, some in PBEsol, crystals that were too anharmonic for this method or had imaginary modes came out at 0.3 to 4 times the measured value."}, "notes": ["In r²SCAN the crystal has no gap, or one of under 0.1 eV. Heat that electrons carry, which is most of a good metal's, is left out, and so is their scattering of phonons. In our test, InAs, InSb and black phosphorus, whose calculated gaps are under 0.1 eV, came within 13% of their measured conductivities. Cu, TiC and θ-TaN came within 15% of the lattice's part in published calculations that have that scattering, but W was 4 times as high. Al was about 2 to 3.5 times as high as published even without it. TiN, HfN, TaC and NbC, which were checked for their high values, were 4 to 9 times as high as published lattice parts.", "An element's sites are numbered in the order in which the structure lists them.", "The supercells' electrons are smeared by 0.2 eV, which weakens any anomaly that comes from the Fermi surface.", "Wavevectors q are in the reciprocal axes of the conventional cell."], "caution": "Some of these results are doubtful; see the notes after them.", "values": {"conductivity_W_per_m_K": null}, "structure": {"cell": {"a": 5.654, "b": 4.234, "c": 8.278}, "sites": [["Pd", "4c", 0.0677, 0.25, 0.2301], ["Pd", "4c", 0.1578, 0.25, 0.572], ["In", "4c", 0.1772, 0.25, 0.9]], "relaxed_in": "r²SCAN", "starting_structure": "a calculated one from the Materials Project"}, "ground_state": {"method": "r²SCAN", "program": "dft", "energy_above_hull_meV_per_atom": 0, "magnetic_order": "none"}, "notes_on_the_results": {"notes": ["The conductivity isn't settled, since in displacements as large as thermal motion's at 600 K the cubic forces are 31.3% of the harmonic ones, and we trust force constants of the lattice at rest only up to 30%. Its phonons' widths are on average 7.2% of their frequencies. The fitted force constants give no imaginary phonon.", "The solution itself came to 1.08 W/(m K), as a mean over directions. That and the figures below may be far off, and count as no values. In our tests, crystals that were too anharmonic mostly came out at 0.4 to 0.9 times their measured conductivities, but CuI at 4 times. The force constants were fitted to the forces in 118 randomly displaced supercells, without the long-range forces of Born charges, which need a gap.", "By direction, the solution came to 1.00 W/(m K) along a, 0.99 along b and 1.26 along c.", "The heat capacity is 2.49 MJ/(m³ K). In displacements as large as classical thermal motion's, the cubic forces are 31% of the harmonic ones. The strongest bonds set that figure, which says little of a loosely held atom. Over all the modes, most of which carry little heat, the phonons' widths are on average 7.2% of their frequencies. Four-phonon collisions make 18% of the scattering of those that carry the heat.", "Half of the heat is carried by phonons below 51 cm⁻¹, and nine tenths below 131, in a spectrum that reaches 200. Half is carried by free paths of over 2.9 nm, in modes that hold 2.3% of the heat capacity. Half is carried by phonons that are faster than 1.8 km/s, and half by those that live longer than 1.5 ps. These medians follow whichever modes still carry the heat, so more scattering can raise them.", "By frequency, 37% of the heat is carried below 40 cm⁻¹, and from there, in steps of 20 cm⁻¹, the shares are 22, 12, 8, 7, 7 and 5%, with 2% above 160. By branch, counted from the lowest at each wavevector, the first 6 carry 19, 16, 21, 5, 4 and 2%, and the other 30 together 32%.", "These are the 8 modes with the largest shares of the heat on this mesh of 693 wavevectors, each with its number of equivalent wavevectors, its frequency, speed and lifetime, and their joint share: branch 3 at q = (1/9, 0, 1/7), ×4, 34 cm⁻¹, 3.8 km/s, 8.9 ps, 3.1%; branch 3 at q = (0, 1/11, 0), ×2, 28 cm⁻¹, 3.6 km/s, 12 ps, 2.5%; branch 3 at q = (0, 0, 1/7), ×2, 26 cm⁻¹, 4.4 km/s, 9.9 ps, 2.4%; branch 3 at q = (1/9, 0, 0), ×2, 28 cm⁻¹, 4.2 km/s, 8.3 ps, 2.2%; branch 3 at q = (1/9, 1/11, 1/7), ×8, 46 cm⁻¹, 3.8 km/s, 3.4 ps, 2.2%; branch 3 at q = (0, 1/11, 1/7), ×4, 40 cm⁻¹, 4.2 km/s, 4.3 ps, 2.0%; branch 3 at q = (1/9, 1/11, 0), ×4, 40 cm⁻¹, 3.9 km/s, 4.2 ps, 1.8%; branch 2 at q = (1/9, 1/11, 1/7), ×8, 26 cm⁻¹, 2.2 km/s, 4.3 ps, 1.0%. The modes nearest Γ also stand for the longer waves that the mesh misses, so their shares, and those of the lowest frequencies, depend on the mesh. The four-phonon rates are sampled at random, so the lifetime and share of a mode that is scattered mostly that way can be far off.", "It would be 16% higher without four-phonon scattering, the same with one isotope of each element, and the same by relaxation times, which treat every collision as resisting the flow. Tunnelling between modes gives 31% of it, or 0.33 W/(m K), which is left out of the shares of the heat above. Our own correction for the longest sound waves, which phono3py's mesh samples poorly, gives 7% of the conductivity. In grains of 100 nm, whose walls scatter every phonon, it is 1.02 W/(m K), or 94% as much. Of the heat in those grains, tunnelling aside, half is carried below 55 cm⁻¹ and nine tenths below 134, and the lowest three branches carry 53%. With the bulk crystal's tunnelling, the conductivity within such a grain is 0.94 W/(m K) along a, 0.93 along b and 1.19 along c. Tunnelling isn't calculated again for the mean values without four-phonon scattering, with one isotope of each element and in grains, but is held at 0.33 W/(m K).", "By the fitted force constants, the lowest optical mode at Γ is 52 cm⁻¹, moving the atoms mostly along a, with 81% of its kinetic energy on Pd (59% on Pd1 and 21% on Pd2) and 19% on In; and the lowest mode of the waves that double the cell, at q = (0, 0, 1/2), is 27 cm⁻¹, moving the atoms mostly along a, with 66% of its kinetic energy on Pd (34% on Pd2 and 32% on Pd1) and 34% on In. Under 40 cm⁻¹ the fit can be off by tens of cm⁻¹, and can hide a weak instability.", "At 600 K its phonons are strongly damped. Heat then also shifts their frequencies, which is left out, and can change the value by a third or more.", "A separate calculation of its harmonic spectrum, by frozen waves, found no imaginary mode at its own wavevectors."]}, "run_times": {"this_property": ["Drawing of randomly displaced supercells: 2 s on 4 vCPUs (AMD EPYC).", "r²SCAN single point, 122 runs: from 22 s (48 atoms, 18 k-points) to 2.3 min (60 atoms, 30 k-points) on 16 vCPUs, summing to 94 min.", "phono3py and FourPhonon, phonon Boltzmann transport with three-phonon scattering and randomly sampled four-phonon processes, after a fit of force constants to given forces (12 atoms, 693 three-phonon q-points): 3.5 min on 16 vCPUs (AMD EPYC).", "Together these used 26 vCPU-hours."]}}